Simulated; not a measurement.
{"formula": "Bi(N3)3", "space_group": "P-1", "property": "effective masses", "method": {"name": "r²SCAN+rVV10 without spin–orbit coupling or phonons, as the bare bands' conductivity masses, averaged over each edge's carriers at 300 K", "program": "The DFT code and BoltzTraP2 26.3.1", "known_error": "Without spin–orbit coupling, masses in compounds of Tl, Pb, Bi, Po or At can be far off, and in our tests on two lead chalcogenides were about four times the measured ones or more."}, "notes": ["A carrier's mass is the harmonic mean over directions.", "The distance to the next band is the least at one k-point, among the states within 0.1 eV of the edge.", "Spin–orbit coupling on its heavy atoms can change the masses markedly.", "Coordinates of k are in the reciprocal axes of the conventional cell.", "The remaining notes are on the crystal's structure and ground state.", "r²SCAN makes azides too stable beside N₂. So an azide can seem stable though the real one would release energy by giving off N₂.", "Without spin–orbit coupling, the gap in r²SCAN+rVV10 of a compound of Pb, Bi or Po can be far wider than the real one, as it is in PbTe and Bi₂Te₃.", "With spin–orbit coupling a gap in r²SCAN+rVV10 is usually too narrow, so it needn't be nearer the real one than the gap without."], "values": {"electron_mass_mₑ": 1.2, "electron_masses_by_direction_mₑ": {"at 6° from c": 0.45, "at 17° from the normal to the bc plane": 5.9, "at 12° from the normal to the ac plane": 15}, "electron_mass_within_layers_mₑ": 0.83, "electron_density_of_states_mass_mₑ": 2.7, "effective_density_of_conduction_states_at_300_K_per_cm3": 1.1e+20, "conduction_bottom_at": "zone-boundary point k = (0, 0.5, 0)", "distance_to_the_next_conduction_band_eV": 0.53, "hole_mass_mₑ": 1.2, "hole_masses_by_direction_mₑ": {"at 19° from [11−1]": 0.74, "at 12° from [111]": 1.3, "at 18° from [1−10]": 3.3}, "hole_mass_within_layers_mₑ": 1.3, "hole_density_of_states_mass_mₑ": 1.4, "effective_density_of_valence_states_at_300_K_per_cm3": 4.2e+19, "valence_top_at": "Γ", "distance_to_the_next_valence_band_eV": 0.38}, "structure": {"cell": {"a": 6.397, "b": 6.746, "c": 6.794, "alpha": 79.99, "beta": 68.96, "gamma": 82.74}, "sites": [["Bi", "2i", 0.1884, 0.4156, 0.197], ["N", "2i", 0.1199, 0.6728, 0.4263], ["N", "2i", 0.1373, 0.3875, 0.8542], ["N", "2i", 0.192, 0.8359, 0.3539], ["N", "2i", 0.1857, 0.9131, 0.7898], ["N", "2i", 0.2655, 0.9895, 0.2849], ["N", "2i", 0.2759, 0.3389, 0.6922], ["N", "2i", 0.2883, 0.8006, 0.8706], ["N", "2i", 0.3942, 0.6772, 0.9571], ["N", "2i", 0.4006, 0.295, 0.535]], "relaxed_in": "r²SCAN+rVV10", "starting_structure": "a measured one from the Crystallography Open Database"}, "ground_state": {"method": "r²SCAN+rVV10", "program": "dft", "energy_above_hull_meV_per_atom": 567, "magnetic_order": "none"}, "notes_on_the_results": {"notes": ["The remaining notes are on the crystal's structure and ground state.", "Its volume ends 5% smaller than in the measured structure from which it began. The calculation leaves out thermal and zero-point expansion."]}, "run_times": {"this_property": ["r²SCAN+rVV10 single point with band energies, 5 runs (20 atoms, 36 k-points): from 8 s (bands at 106 k-points) to 18 s (bands at 320 k-points) on 16 vCPUs (AMD EPYC), summing to 57 s.", "BoltzTraP2, band interpolation and Boltzmann transport (20 atoms, 3 bands, 633 irreducible k-points): 9 s on 4 vCPUs (AMD EPYC).", "Together these used 16 vCPU-minutes."]}}